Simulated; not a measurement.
{"formula": "IrPTe", "space_group": "P2_1/c", "property": "lattice thermal conductivity", "of": {"temperature_K": 300}, "method": {"name": "the phonons' Boltzmann equation with three-phonon, four-phonon and isotope scattering, and wave-like tunnelling between branches, on forces from r²SCAN", "program": "The DFT code, phono3py 4.13 and FourPhonon 1.3, with our own scripts for the force constants", "known_error": "In our test of r²SCAN near 300 K on 44 crystals that are bonded in three dimensions, it lay typically 13% above single crystals' measured values and 50% above polycrystals', and one in ten was off by a factor of 2."}, "notes": ["The conductivity is a mean over directions, for the perfect lattice as it is at 0 K, whether or not that survives to this temperature.", "The force constants were fitted to the forces in 118 randomly displaced supercells, with Born charges found by perturbation theory with r²SCAN.", "The strongest bonds set the cubic forces' share, which says little of a loosely held atom.", "The carriers' medians are weighted by the heat that each mode carries, and that of the free path needn't be the product of the other two. These medians follow whichever modes still carry the heat, so more scattering can raise them.", "Branches are counted from the lowest at each wavevector.", "The phonons' mesh has 729 wavevectors, and a listed mode's share of the heat is that of all its equivalent wavevectors together. The modes nearest Γ also stand for the longer waves that the mesh misses, so their shares, and those of the lowest frequencies, depend on the mesh.", "The grains' walls are taken to scatter every phonon. The values by axis within one grain include tunnelling.", "The crystal is taken as perfectly ordered, and any mixing of its elements on one kind of site, as in a solid solution, would usually lower the conductivity, and greatly if their masses differ widely.", "Wavevectors q are in the reciprocal axes of the conventional cell.", "The values leave out spin–orbit coupling."], "caution": "The crystal's structure or ground state is in some doubt; see the notes after the results.", "values": {"conductivity_W_per_m_K": 39, "conductivity_by_axis_W_per_m_K": {"a": 35, "b": 37, "c": 42}, "principal_conductivities_W_per_m_K": [33, 37, 47], "isotopically_pure_conductivity_W_per_m_K": 43, "conductivity_in_100_nm_grains_W_per_m_K": 16, "conductivity_by_axis_within_one_100_nm_grain_W_per_m_K": {"a": 15, "b": 15, "c": 17}, "frequency_below_which_heat_is_carried_in_100_nm_grains_cm-1": {"50%": 100, "90%": 145}, "percent_of_heat_by_the_lowest_three_branches_in_100_nm_grains": 49, "lattice_thermal_diffusivity_mm2_per_s": 20, "isochoric_heat_capacity_MJ_per_m3_K": 1.92, "heat_carriers": {"median_free_path_nm": 140, "median_speed_km_per_s": 2.4, "median_lifetime_ps": 60, "percent_of_heat_capacity_that_carries_half_the_heat": 4.7}, "frequency_below_which_heat_is_carried_cm-1": {"50%": 89, "90%": 132}, "percent_of_heat_by_frequency_cm-1": {"0 to 20": 4, "20 to 40": 11, "40 to 60": 9, "60 to 80": 17, "80 to 100": 22, "100 to 120": 18, "120 to 140": 12, "140 to 160": 4, "over 160": 2}, "percent_of_heat_by_branch": {"1": 24, "2": 17, "3": 21, "4": 8, "5": 6, "6": 6, "7 to 36": 17}, "modes_that_carry_the_most_heat": [{"branch": 1, "at": "q = (0, 0, 1/9)", "equivalent_wavevectors": 2, "frequency_cm-1": 16, "speed_km_per_s": 2.8, "lifetime_ps": 590, "percent_of_heat": 1.1}, {"branch": 1, "at": "q = (0, 1/9, 0)", "equivalent_wavevectors": 2, "frequency_cm-1": 16, "speed_km_per_s": 2.7, "lifetime_ps": 590, "percent_of_heat": 1.0}, {"branch": 3, "at": "q = (0, 1/9, 0)", "equivalent_wavevectors": 2, "frequency_cm-1": 36, "speed_km_per_s": 5.7, "lifetime_ps": 120, "percent_of_heat": 1.0}, {"branch": 1, "at": "q = (1/9, 0, 0)", "equivalent_wavevectors": 2, "frequency_cm-1": 16, "speed_km_per_s": 2.7, "lifetime_ps": 520, "percent_of_heat": 0.9}, {"branch": 3, "at": "q = (1/9, 0, −1/9)", "equivalent_wavevectors": 2, "frequency_cm-1": 36, "speed_km_per_s": 4.7, "lifetime_ps": 170, "percent_of_heat": 0.9}, {"branch": 1, "at": "q = (0, 1/9, 1/9)", "equivalent_wavevectors": 4, "frequency_cm-1": 25, "speed_km_per_s": 3.1, "lifetime_ps": 200, "percent_of_heat": 0.8}, {"branch": 1, "at": "q = (1/9, 1/9, 0)", "equivalent_wavevectors": 4, "frequency_cm-1": 25, "speed_km_per_s": 3.1, "lifetime_ps": 200, "percent_of_heat": 0.8}, {"branch": 3, "at": "q = (0, 0, 1/9)", "equivalent_wavevectors": 2, "frequency_cm-1": 34, "speed_km_per_s": 5.5, "lifetime_ps": 110, "percent_of_heat": 0.7}], "heat_capacity_weighted_anharmonic_linewidth_percent_of_frequency": 0.19, "cubic_forces_at_classical_thermal_displacements_percent_of_harmonic": 11, "four_phonon_percent_of_heat_carrying_phonons_scattering": 6, "tunnelling_percent_of_conductivity": 0}, "structure": {"cell": {"a": 6.308, "b": 6.062, "c": 6.247, "beta": 103.94}, "sites": [["Ir", "4e", 0.2237, 0.0234, 0.2417], ["P", "4e", 0.1307, 0.1266, 0.8649], ["Te", "4e", 0.3438, 0.6217, 0.158]], "relaxed_in": "r²SCAN", "starting_structure": "a calculated one from the Alexandria database"}, "ground_state": {"method": "r²SCAN", "program": "dft", "energy_above_hull_meV_per_atom": 0, "magnetic_order": "none"}, "notes_on_the_results": {"notes": ["The direction of the lowest principal value lies 22° from a.", "The conductivity would be 7% higher without four-phonon scattering, and 1% lower in the relaxation-time approximation.", "Our own correction for the longest sound waves, which phono3py's mesh samples poorly, gives 6% of the conductivity.", "By the fitted force constants, the lowest optical mode at Γ is 103 cm⁻¹, moving the atoms mostly along c, with 49% of its kinetic energy on Te and 46% on Ir; and the lowest mode of the waves that double the cell, at q = (1/2, 0, 0), is 66 cm⁻¹, moving the atoms mostly along c, with 57% of its kinetic energy on Ir, 32% on Te and 11% on P. A mode can be low because its atoms are heavy, so these shares needn't show which atom is held most loosely.", "A separate calculation of its harmonic spectrum, by frozen waves, found no imaginary mode at its own wavevectors.", "The remaining notes are on the crystal's structure and ground state.", "Without spin–orbit coupling, a narrow gap in r²SCAN of a compound of Sb, Te, Hg or Tl can be too wide as well as too narrow."]}, "run_times": {"this_property": ["Drawing of randomly displaced supercells: 2 s on 4 vCPUs (AMD EPYC).", "r²SCAN single point, 104 runs: from 7 s (48 atoms, 2×2×2 k-mesh) to 64 s (36 atoms, 3×3×3 k-mesh) on 16 vCPUs, summing to 35 min.", "r²SCAN single point, 18 runs (36 atoms): from 24 s (2×2×2 k-mesh) to 38 s (9 k-points) on 4 vCPUs (Intel Xeon), summing to 8.4 min.", "r²SCAN DFPT permittivity and Born charges with their ground state (12 atoms, 96 k-points, further k-points of its own for the field's response): 90 s on 16 vCPUs (Intel Xeon).", "phono3py and FourPhonon, phonon Boltzmann transport with three-phonon scattering and randomly sampled four-phonon processes, after a fit of force constants to given forces (12 atoms, 729 three-phonon q-points): 6.8 min on 16 vCPUs (AMD EPYC).", "Together these used 12 vCPU-hours."]}}